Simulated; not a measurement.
{"formula": "AgCd2InS4", "space_group": "I-42m", "property": "point defect", "of": {"defect": "Ag on Cd's site"}, "method": {"name": "HSE06 supercell at one k-point, with the atoms held where r²SCAN+rVV10 left them after a search in PBEsol, and corrected for its size", "program": "VASP 6.6.1, with our DFT code for the band gap and the permittivities, and pydefect 0.10.1 for the correction", "known_error": "This sort of defect wasn't checked systematically, but donors' levels deeper than 0.1 eV were 0.3 eV from measured ones on average, and anion vacancies' 0.5 eV."}, "notes": ["Charges from +3 to −3 were calculated, in a supercell of 48 atoms whose images lie 10.9 Å apart. There, at one mean-value k-point, away from Γ, VASP relaxed 19 defect structures with PBEsol, and then, with r²SCAN+rVV10, the best at each charge that the defect held. A relaxation stops, often at its first step in the second functional, once it is predicted to gain under 4 meV more in the first or 8 meV in the second, and that gain is counted. One that runs out of steps may have up to 50 meV left. The size correction (after Kumagai and Oba) uses a static permittivity of 9.1 to 9.3 by axis.", "Where Ag has a partly filled d or f shell, its levels are less sure, since its structures and spins are r²SCAN's, and a hybrid too can misplace such a shell.", "Each charge's spin was chosen in PBEsol, at a k-point that splits degenerate levels, so a higher one may be the true one. Only the nearest neighbours are listed, so longer bonds may be left out.", "The remaining notes are on the crystal's structure and ground state.", "r²SCAN+rVV10 puts Cu's and Ag's filled d levels too high, so such a compound's gap is typically 0.6 to 1.1 eV too narrow, and can close."], "caution": "Some of these results are doubtful; see the notes after them.", "structure": {"cell": {"a": 5.864, "c": 11.463}, "sites": [["Ag", "2a", 0, 0, 0], ["Cd", "4d", 0, 0.5, 0.25], ["In", "2b", 0, 0, 0.5], ["S", "8i", 0.2444, 0.2444, 0.377]], "relaxed_in": "r²SCAN+rVV10", "starting_structure": "a calculated one from the Alexandria database"}, "values": {"host_band_gap_eV": 1.76, "stable_charges": null, "transition_levels": null}, "ground_state": {"method": "r²SCAN+rVV10", "program": "our DFT code", "energy_above_hull_meV_per_atom": 5, "magnetic_order": "none"}, "notes_on_the_results": {"notes": ["VASP then ran HSE06 on two of the defect's structures and on the perfect cell, with the atoms held. Those are the states that were stable in r²SCAN or might become so, and the hybrid hasn't tested any other charge. The valence-band top is the perfect cell's highest level, moved by r²SCAN's step from its k-point to the true top, and the gap of 1.8 eV is HSE06's by our DFT code.", "A charge of +1 isn't counted, since its last carriers are probably the band's own, which only so small a cell holds near the defect.", "As the Fermi level rises through the gap, the defect's charge seems to go from +1 to −1. (+1/−1) isn't settled: at a charge of 0, the search for a trapped hole found only one that has at most a quarter of its orbital on any one atom, and whose depth this method can't give. Such a carrier can still be a small polaron that one atom shares with its neighbours. By r²SCAN or r²SCAN+rVV10, with the self-interaction taken out, most that we examined had over two thirds of their orbital on seven atoms. The charge of +1 may not be stable at all, since the state at a charge of 0 may lie lower.", "Counting from the valence-band top, the study from r²SCAN+rVV10's energies, in the same gap, has (+1/−1) unsettled at 0.26 eV. Not all of that study's levels are settled.", "At a charge of −1, it has 4 S at 2.51 Å, where Cd had 4 S at 2.53 Å. At a charge of +1, with two unpaired electrons and 52% of the atoms' spin on two Ag and four S, it has 4 S at 2.49 Å, where Cd had 4 S at 2.53 Å.", "At a charge of +1 a carrier has a wide orbital, which in so small a cell gains up to 0.11 eV too much by exchange with itself, so it may be bound that much less.", "These further numbers aren't settled. By HSE06's own states, at +1 and −1, (+1/−1) lies 0.17 eV above the valence-band top. The energy of a hole in a wide orbital depends on the cell. At its one k-point, the perfect crystal's highest filled level lies 0.19 eV below the valence-band top, and the hole gains up to 0.11 eV by exchange with itself."]}, "run_times": {"this_property": ["Our DFT code, r²SCAN single point, 2 runs (8 atoms): 9 s (75 k-points) and 10 s (200 k-points) on 4 vCPUs (AMD EPYC).", "Our DFT code, r²SCAN single point with band energies, 3 runs (8 atoms): from 7 s (75 k-points, bands at 3 k-points) to 15 s (75 k-points, bands at 49 k-points) on 4 vCPUs (AMD EPYC), summing to 32 s.", "Our DFT code, HSE06 single point (8 atoms, 75 k-points): 25 s on 16 vCPUs (AMD EPYC).", "Our DFT code, r²SCAN DFPT Γ-point phonons, permittivity and Born charges with their ground state (8 atoms, 147 k-points, 8×8×8 k-mesh for the density and further k-points of its own for the field's response): 71 s on 16 vCPUs (AMD EPYC).", "pydefect, finite-size charge corrections, 27 runs: 2 to 3 s each on 4 vCPUs, summing to 70 s.", "Its runs, timed or not, include those on the perfect crystal, and the semilocal search for the defect's structures."]}}